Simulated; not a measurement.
{"formula": "BaSrCa2Au", "space_group": "P4/mmm", "property": "plasma frequency and Fermi velocity", "method": {"name": "r²SCAN", "program": "The DFT code and BoltzTraP2 26.3.1", "known_error": "In our tests on 28 metals, its plasma frequencies missed the measured ones by 13% in the median and were mostly too high, most of all in the magnets Fe and FeSn, at 1.7 and 2.6 times the measured."}, "notes": ["BoltzTraP2 interpolated the bands from 245 irreducible k-points. The sums over the Fermi surface are at 300 K, without spin–orbit coupling. The plasma frequency is Drude's, unscreened. All electrons are taken to have one mean free path λ, which isn't calculated. Correlations that make electrons heavier are left out.", "These are the figures of the magnetic order that is given, and can change much with that order.", "The remaining notes are on the crystal's structure and ground state.", "r²SCAN can give a metal moments that are too large, or that the real one lacks, and can choose the wrong order."], "structure": {"cell": {"a": 5.944, "c": 6.177}, "sites": [["Ba", "1a", 0, 0, 0], ["Sr", "1c", 0.5, 0.5, 0], ["Ca", "2e", 0, 0.5, 0.5], ["Au", "1d", 0.5, 0.5, 0.5]], "relaxed_in": "r²SCAN", "starting_structure": "a calculated one from the Alexandria database"}, "values": {"plasma_frequency_eV": 2.72, "rms_fermi_velocity_1e5_m_per_s": 4.09, "resistivity_times_mean_free_path_1e-16_ohm_m2": 28.7, "lowest_plasma_frequency_eV": 2.71, "highest_plasma_frequency_eV": 2.74, "resistivity_times_mean_free_path_along_best_axis_1e-16_ohm_m2": 28.1, "resistivity_times_mean_free_path_along_worst_axis_1e-16_ohm_m2": 29.0, "spin_polarisation_of_current_percent": 6}, "ground_state": {"method": "r²SCAN", "program": "dft", "energy_above_hull_meV_per_atom": null, "magnetic_order": "ferromagnetic"}, "notes_on_the_results": {"notes": ["The plasma frequency is 2.71 eV in the ab plane and 2.74 along c, with a root mean square of 2.72.", "The resistivity times λ is 29.0 × 10⁻¹⁶ Ω m² in the ab plane and 28.1 along c, with a harmonic mean of 28.7.", "The mean plasma frequency is 1.98 eV for the majority spin and 1.87 eV for the minority spin, which add in squares. In these sums the two spins have 0.38 and 0.36 states per eV and atom, with root-mean-square velocities of 4.17 and 4.02 × 10⁵ m/s. With one relaxation time, the current's spin polarisation is 6%, in favour of the majority spin.", "The remaining notes are on the crystal's structure and ground state.", "In a run with spin–orbit coupling the net moment vanishes, but small opposed moments remain on the atoms. The magnetic orders were compared without the coupling, which can change which is lowest.", "The run with spin–orbit coupling was repeated from larger moments and by direct minimisation, which found no lower state. No other order of spins was started. On the same coarse k-mesh, a run without the coupling has 66% of the ground state's largest moment, so these runs can't show what the coupling does to the ground state's own moments. The first runs, with the coupling and without it, were on the DFT code, and the repeats on 0.2.0."]}, "run_times": {"this_property": ["r²SCAN single point with band energies (5 atoms, 392 k-points, bands at 45 k-points, spin-polarised): 34 s on 4 vCPUs (AMD EPYC).", "r²SCAN single point with band energies, 4 runs (5 atoms, 392 k-points, spin-polarised): from 15 s (bands at 100 k-points) to 26 s (bands at 320 k-points) on 16 vCPUs (AMD EPYC), summing to 82 s.", "BoltzTraP2, band interpolation and Boltzmann transport, 3 runs (5 atoms, 10 bands): from 4 s (45 irreducible k-points) to 5 s (245 irreducible k-points) on 4 vCPUs (AMD EPYC), summing to 13 s.", "Together these used 25 vCPU-minutes."]}}